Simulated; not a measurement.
{"material": "amorphous SiO₂/largely crystalline HfO₂ with an oxide layer of 75% Li and 25% Ta", "family": "dipole layers between amorphous silica and largely crystalline hafnia", "design": {"dopant": "Ta", "codopant": "Li", "share": 75}, "added_cations_1e14_per_cm2": {"Li": 5.44, "Ta": 1.81}, "method": "Learned potentials made this structure. NEP89 quenched the two films, and PET-MAD relaxed them, and then, with every mass set to 25 u, melted the middle of the stack at 5000 K, held it at 3200 K for 4.5 ps, cooled it to 1400 K in 9 ps and then to 100 K, and relaxed it. r²SCAN at 500 eV (PAW, Γ point, dipole correction) then relaxed it for up to 12 steps, towards 0.12 eV/Å. Atoms tagged 0 stayed where the potentials put them, and those tagged 2 moved as one body. The undoped stacks' and crystalline oxides' values were calculated beforehand in the DFT code, with the same PAW files. A threshold shift is the vacuum step of a blank, which is the same stack with a layer of HfO₂, less this stack's.", "check_against_measurements": "This method missed its check: for six elements, differences between mean shifts were 0.32 V off, where 0.25 was allowed and predicting no change gives 0.44. That supports a large change's direction, and not its size. The other quantities are unchecked. No measured shift was compared for Li.", "limits": "There is no silicon channel, gate metal or fixed charge, and the layer was put at the interface by hand. The potentials have no explicit long-range electrostatics. PET-MAD's energies favour large dipoles more than r²SCAN's do, so it probably exaggerates differences between layers. The slab's free faces can set its gap. The melt's height is fixed by an assumed volume for each oxide, which the added thickness mostly repeats.", "note": "This is one small glass. Its step scatters from glass to glass by 0.6 to 1.2 V, depending on the layer, so only the mean of many is a prediction. A state's shares are as the DFT code divides it among the atoms, and another division would give other shares.", "zero_of_the_shifts": "The blank only adds HfO₂ to HfO₂, which should shift nothing, yet its vacuum step lies 0.26 ± 0.05 V from that of the stack with no layer, for an unknown cause. So the zero of these shifts is unsure by about that much, and those from the blank were mostly more negative than the measured ones.", "threshold_shift_of_all_cells_V": {"mean": -0.899, "standard_error": 0.077, "cells": 127, "mean_from_the_stack_with_no_layer": -0.644}, "r2SCAN": {"vacuum_step_hafnia_less_silica_eV": -2.642, "slab_gap_eV": 2.944, "highest_filled_state_shares": {"O": 0.93, "Si": 0.05, "Hf": 0.0, "Li": 0.02, "Ta": 0.0}, "lowest_empty_state_shares": {"O": 0.4, "Si": 0.0, "Hf": 0.6, "Li": 0.0, "Ta": 0.0}, "threshold_shift_V": 0.698, "largest_force_left_eV_per_angstrom": 0.095, "dopants": {"Li": {"effective_coordination_number": 2.92, "oxygen_bond_angstrom": 1.96, "share_of_its_oxygens_on_Si": 0.69, "share_of_its_oxygens_on_Hf": 0.23}, "Ta": {"effective_coordination_number": 4.33, "oxygen_bond_angstrom": 1.903, "share_of_its_oxygens_on_Si": 0.73, "share_of_its_oxygens_on_Hf": 0.36}}, "Si_O_Si_bridges": 39, "oxygens_on_one_Si": 18, "O_O_bonds": 0}, "structure_from_the_learned_potentials": {"cell_angstrom": [10.5, 10.5, 28.0], "elements": "O O O O O Si Si O Si Si Si Si O O O O O O Si O O O Si O Si Si O Si Si O O O O O O Si O O O O Si O O O O Si Si Si O O O Si Si Si O O O O O O O Si O O O Si O O Si Si O O Hf Hf O Hf Hf O Hf O O O O O Hf O O O O Hf O O Hf Hf Hf Hf Hf O Hf O O Hf Hf O O O O O O O O Hf O O Hf O Hf O O O O O Hf O O Hf O O O O O Hf O O O O Hf O Hf O O O Hf O O Li Li Li O O Ta Li O Li O Li O O O Ta", "tags": "1110001010101101001111000100110001011100111010110101001111011100011100002121211222111211111221211111222121112222222222212111111221222111211212221111111111111111", "positions_angstrom": [[7.479, 0.474, 10.002], [1.03, 7.992, 9.322], [9.473, 0.779, 14.976], [3.056, 2.138, 5.258], [9.836, 2.84, 7.551], [6.588, 8.017, 8.508], [9.37, 9.245, 11.93], [6.633, 6.939, 7.304], [2.671, 8.215, 9.29], [5.746, 5.693, 6.816], [6.196, 3.395, 11.26], [9.728, 3.36, 5.997], [9.537, 9.449, 10.326], [6.16, 3.228, 14.923], [7.892, 8.933, 8.353], [2.532, 2.268, 11.374], [4.562, 0.267, 6.426], [6.863, 2.815, 7.491], [1.61, 9.21, 13.607], [0.299, 3.725, 11.154], [6.954, 2.156, 11.991], [6.499, 7.375, 9.967], [1.737, 2.535, 6.092], [1.404, 1.349, 7.168], [3.181, 6.99, 6.671], [0.249, 6.636, 9.753], [0.522, 5.616, 8.5], [4.098, 9.515, 7.292], [0.296, 1.225, 14.141], [3.116, 9.02, 13.187], [2.936, 9.624, 8.444], [5.341, 8.984, 8.182], [10.031, 4.957, 6.122], [0.25, 1.487, 12.505], [1.696, 6.51, 6.27], [0.917, 2.19, 11.182], [3.421, 8.225, 10.658], [3.69, 2.377, 13.811], [3.284, 7.019, 8.306], [5.412, 4.876, 8.177], [7.406, 3.157, 15.836], [0.502, 1.625, 9.715], [7.273, 4.638, 11.146], [1.871, 3.975, 6.861], [4.798, 3.808, 11.931], [6.883, 3.196, 5.896], [0.236, 7.668, 15.863], [0.99, 4.933, 12.045], [3.531, 8.483, 6.17], [0.007, 5.128, 13.33], [0.426, 2.668, 5.136], [3.397, 3.176, 12.5], [5.512, 3.273, 8.291], [0.095, 1.511, 8.124], [9.201, 6.355, 10.125], [5.989, 6.816, 12.525], [1.04, 7.984, 14.544], [8.617, 7.835, 12.274], [6.562, 4.777, 5.767], [5.657, 10.388, 12.04], [8.338, 10.414, 12.406], [8.594, 10.101, 9.186], [9.449, 0.382, 8.026], [4.343, 6.039, 6.091], [8.344, 2.953, 5.289], [7.037, 0.536, 11.608], [5.723, 2.841, 9.802], [0.379, 9.297, 12.518], [0.892, 5.282, 6.962], [4.426, 1.811, 6.049], [4.299, 2.592, 7.472], [5.72, 2.302, 5.201], [7.395, 1.773, 22.434], [0.386, 2.75, 18.712], [2.142, 0.63, 22.853], [0.407, 8.094, 18.789], [3.894, 1.78, 22.433], [5.663, 9.396, 19.143], [9.122, 0.312, 16.914], [2.139, 5.884, 22.861], [0.391, 3.033, 20.854], [9.142, 8.323, 22.802], [2.201, 6.888, 19.162], [0.751, 2.694, 14.716], [3.957, 2.796, 18.727], [5.646, 0.63, 22.856], [1.449, 0.111, 14.507], [1.918, 5.136, 15.53], [9.106, 1.603, 18.706], [7.399, 2.671, 18.821], [7.411, 9.642, 17.221], [0.389, 5.559, 21.046], [3.89, 7.034, 22.431], [2.305, 0.349, 17.478], [9.142, 9.691, 21.324], [5.584, 5.559, 17.744], [7.403, 8.224, 18.702], [7.259, 6.652, 17.23], [8.892, 5.38, 17.435], [5.636, 6.926, 19.153], [9.14, 5.882, 22.864], [0.391, 1.776, 22.434], [5.643, 9.694, 21.328], [5.702, 1.631, 18.678], [5.642, 5.886, 22.86], [2.015, 9.497, 19.038], [5.544, 0.2, 15.165], [2.203, 1.668, 18.996], [7.394, 0.308, 21.036], [5.641, 3.072, 22.808], [9.143, 3.068, 22.816], [2.141, 9.697, 21.324], [2.138, 8.325, 22.797], [0.391, 8.285, 20.844], [7.392, 7.03, 22.433], [0.391, 0.312, 21.038], [9.141, 4.44, 21.341], [7.401, 3.031, 20.855], [5.638, 8.326, 22.803], [3.986, 6.692, 17.226], [3.892, 8.286, 20.845], [0.316, 4.297, 17.284], [2.316, 5.492, 17.563], [3.994, 4.196, 17.261], [0.507, 1.208, 17.198], [5.554, 0.162, 17.019], [9.783, 6.331, 15.747], [7.396, 8.28, 20.846], [3.891, 5.558, 21.048], [3.857, 9.47, 17.215], [3.895, 0.312, 21.04], [5.642, 4.446, 21.338], [2.144, 3.071, 22.808], [5.636, 4.159, 19.261], [9.049, 4.138, 19.142], [7.145, 4.1, 17.266], [0.39, 7.032, 22.43], [1.228, 7.213, 17.059], [3.909, 8.093, 18.751], [9.14, 0.625, 22.854], [9.204, 9.362, 19.179], [7.394, 5.558, 21.047], [2.139, 4.444, 21.337], [3.894, 3.033, 20.851], [8.845, 3.887, 15.55], [5.508, 1.672, 13.911], [4.913, 9.695, 13.724], [3.998, 7.384, 12.18], [1.104, 6.202, 11.097], [9.317, 6.836, 18.706], [7.369, 6.626, 11.435], [4.21, 2.988, 15.464], [7.543, 1.746, 16.697], [9.07, 4.436, 10.129], [10.152, 8.962, 16.7], [3.962, 9.794, 11.449], [2.43, 4.51, 12.623], [2.142, 4.145, 19.148], [3.809, 1.56, 17.013], [0.288, 4.458, 15.075]]}, "structure_after_r2SCAN": {"cell_angstrom": [10.5, 10.5, 28.0], "elements": "O O O O O Si Si O Si Si Si Si O O O O O O Si O O O Si O Si Si O Si Si O O O O O O Si O O O O Si O O O O Si Si Si O O O Si Si Si O O O O O O O Si O O O Si O O Si Si O O Hf Hf O Hf Hf O Hf O O O O O Hf O O O O Hf O O Hf Hf Hf Hf Hf O Hf O O Hf Hf O O O O O O O O Hf O O Hf O Hf O O O O O Hf O O Hf O O O O O Hf O O O O Hf O Hf O O O Hf O O Li Li Li O O Ta Li O Li O Li O O O Ta", "tags": "1110001010101101001111000100110001011100111010110101001111011100011100002121211222111211111221211111222121112222222222212111111221222111211212221111111111111111", "positions_angstrom": [[7.491, 0.513, 9.982], [1.019, 8.025, 9.275], [9.494, 0.936, 14.936], [3.056, 2.138, 5.258], [9.836, 2.84, 7.551], [6.588, 8.017, 8.508], [9.362, 9.288, 11.918], [6.633, 6.939, 7.304], [2.664, 8.219, 9.277], [5.746, 5.693, 6.816], [6.206, 3.424, 11.238], [9.728, 3.36, 5.997], [9.533, 9.469, 10.319], [6.205, 3.41, 14.864], [7.892, 8.933, 8.353], [2.549, 2.316, 11.349], [4.562, 0.267, 6.426], [6.863, 2.815, 7.491], [1.63, 9.346, 13.55], [0.327, 3.784, 11.108], [6.938, 2.183, 11.998], [6.508, 7.394, 9.983], [1.737, 2.535, 6.092], [1.404, 1.349, 7.168], [3.181, 6.99, 6.671], [0.256, 6.669, 9.717], [0.522, 5.616, 8.5], [4.098, 9.515, 7.292], [0.318, 1.357, 14.098], [3.135, 9.184, 13.123], [2.936, 9.624, 8.444], [5.341, 8.984, 8.182], [10.031, 4.957, 6.122], [0.251, 1.572, 12.471], [1.696, 6.51, 6.27], [0.936, 2.25, 11.146], [3.4, 8.235, 10.653], [3.716, 2.447, 13.789], [3.284, 7.019, 8.306], [5.412, 4.876, 8.177], [7.457, 3.338, 15.773], [0.506, 1.644, 9.71], [7.299, 4.649, 11.116], [1.871, 3.975, 6.861], [4.808, 3.865, 11.9], [6.883, 3.196, 5.896], [0.293, 7.823, 15.809], [1.01, 4.995, 11.992], [3.531, 8.483, 6.17], [0.018, 5.238, 13.265], [0.426, 2.668, 5.136], [3.409, 3.228, 12.466], [5.512, 3.273, 8.291], [0.095, 1.511, 8.124], [9.213, 6.388, 10.11], [6.039, 6.797, 12.545], [1.12, 8.112, 14.505], [8.644, 7.868, 12.277], [6.562, 4.777, 5.767], [5.644, 10.419, 11.965], [8.323, 10.451, 12.394], [8.59, 10.111, 9.175], [9.449, 0.382, 8.026], [4.343, 6.039, 6.091], [8.344, 2.953, 5.289], [7.034, 0.571, 11.577], [5.722, 2.838, 9.804], [0.371, 9.398, 12.504], [0.892, 5.282, 6.962], [4.426, 1.811, 6.049], [4.299, 2.592, 7.472], [5.72, 2.302, 5.201], [7.444, 1.943, 22.361], [0.434, 2.907, 18.642], [2.191, 0.799, 22.78], [0.46, 8.27, 18.718], [3.943, 1.95, 22.361], [5.709, 9.571, 19.08], [9.157, 0.479, 16.863], [2.188, 6.053, 22.788], [0.44, 3.203, 20.782], [9.191, 8.492, 22.73], [2.245, 7.053, 19.109], [0.792, 2.828, 14.66], [4.008, 2.97, 18.648], [5.695, 0.799, 22.784], [1.458, 0.236, 14.475], [1.966, 5.294, 15.473], [9.146, 1.778, 18.656], [7.448, 2.854, 18.747], [7.449, 9.818, 17.167], [0.438, 5.728, 20.974], [3.938, 7.203, 22.358], [2.353, 0.53, 17.388], [9.191, 9.86, 21.252], [5.632, 5.75, 17.673], [7.452, 8.398, 18.631], [7.318, 6.834, 17.189], [8.946, 5.556, 17.377], [5.678, 7.105, 19.086], [9.188, 6.051, 22.791], [0.44, 1.946, 22.361], [5.692, 9.864, 21.256], [5.752, 1.819, 18.621], [5.69, 6.055, 22.788], [2.068, 9.674, 18.963], [5.608, 0.376, 15.101], [2.263, 1.835, 18.918], [7.443, 0.478, 20.963], [5.69, 3.241, 22.736], [9.192, 3.238, 22.744], [2.19, 9.866, 21.252], [2.187, 8.494, 22.724], [0.44, 8.454, 20.771], [7.441, 7.2, 22.36], [0.44, 0.481, 20.966], [9.19, 4.61, 21.269], [7.45, 3.2, 20.782], [5.687, 8.495, 22.73], [4.024, 6.87, 17.173], [3.941, 8.455, 20.772], [0.362, 4.453, 17.226], [2.362, 5.658, 17.495], [4.046, 4.373, 17.189], [0.545, 1.379, 17.152], [5.597, 0.344, 16.944], [9.849, 6.483, 15.695], [7.445, 8.45, 20.774], [3.94, 5.727, 20.975], [3.907, 9.647, 17.148], [3.944, 0.481, 20.968], [5.691, 4.615, 21.266], [2.192, 3.24, 22.736], [5.69, 4.35, 19.188], [9.086, 4.314, 19.076], [7.191, 4.284, 17.187], [0.439, 7.202, 22.358], [1.292, 7.388, 17.004], [3.942, 8.268, 18.677], [9.189, 0.794, 22.782], [9.25, 9.54, 19.109], [7.442, 5.727, 20.974], [2.188, 4.613, 21.265], [3.942, 3.203, 20.779], [8.898, 4.06, 15.495], [5.583, 1.848, 13.848], [4.857, 9.917, 13.669], [4.074, 7.487, 12.169], [1.138, 6.257, 11.048], [9.381, 7.008, 18.647], [7.403, 6.64, 11.434], [4.264, 3.21, 15.372], [7.594, 1.933, 16.643], [9.081, 4.473, 10.036], [10.194, 9.116, 16.641], [3.954, 9.861, 11.336], [2.428, 4.55, 12.603], [2.192, 4.311, 19.08], [3.86, 1.737, 16.943], [0.335, 4.6, 15.012]]}, "run_times": ["melt and quench of 2 cells with the learned potential PET-MAD, 64 runs (160 atoms): 2,686 to 5,239 s each on 4 vCPUs (AMD EPYC, Intel Xeon).", "r²SCAN relaxation, 127 runs (160 atoms): 99 to 911 s each on 16 vCPUs (AMD EPYC, Intel Xeon).", "HSE06 single point, 3 runs (160 atoms): 622 to 738 s each on 16 vCPUs (Intel Xeon)."]}